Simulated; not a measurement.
{"formula": "CuGaAlO4", "space_group": "P4_122", "property": "piezoelectric response", "method": {"name": "r²SCAN, from the Berry phases and stresses of strained cells, the Born charges and the vibrations at Γ, at 0 K, with those charges from Berry phases, and with the electronic permittivity in HSE06, in its magnetic order", "program": "dft", "known_error": "In our tests of r²SCAN on three crystals like wurtzite, d₃₃ was 2 to 20% from the measured one, and a soft crystal's coefficients, or those whose electrons' and atoms' parts largely cancel, can be much further off; none of those tests was on a magnet."}, "notes": ["Perturbation theory here doesn't take r²SCAN with spin, so the electronic permittivity, on which k² and g rest in part, is HSE06's. In our tests HSE06's electronic permittivity was 5% below the measured one in MnO, and 7 to 25% below PBEsol+U's in four oxides.", "The coefficients are the independent ones of one domain, in Voigt's notation, with x along a and y in the plane of a and b. e is for a held strain, and d for a free crystal. Both change sign in the inverted crystal.", "The remaining notes are on the crystal's structure and ground state.", "r²SCAN can choose the wrong magnetic order, or give one to a crystal that really has none."], "caution": "Some of these results are doubtful; see the notes after them.", "values": {"largest_longitudinal_e_C_per_m2": 0.0, "largest_longitudinal_d_pC_per_N": 0.0, "largest_shear_d_pC_per_N": 0.5, "size_of_hydrostatic_d_pC_per_N": 0.0, "largest_longitudinal_g_mV_m_per_N": 0.0, "largest_thickness_coupling_k2_percent": 0.0, "largest_shear_thickness_coupling_k2_percent": 0.0, "largest_clamped_film_e31f_C_per_m2": 0.06, "largest_harvesting_figure_GPa": 0.04, "e_C_per_m2": {"e14": 0.06}, "d_pC_per_N": {"d14": 0.5}, "elastic_constants_GPa": {"C11": 397, "C12": 109, "C13": 157, "C33": 247, "C44": 111, "C66": 52.3}}, "structure": {"cell": {"a": 5.679, "c": 8.469}, "sites": [["Cu", "4a", 0, 0.2426, 0], ["Ga", "4c", 0.256, 0.256, 0.375], ["Al", "4b", 0.5, 0.2455, 0], ["O", "8d", 0.0217, 0.2653, 0.7357], ["O", "8d", 0.2646, 0.4823, 0.985]], "relaxed_in": "r²SCAN", "starting_structure": "a calculated one from the Open Quantum Materials Database"}, "ground_state": {"method": "r²SCAN", "program": "dft", "energy_above_hull_meV_per_atom": 30, "magnetic_order": "antiferromagnetic"}, "notes_on_the_results": {"notes": ["Its symmetry allows a shear response alone, and no longitudinal one. Of e₁₄, 0.00 comes from the electrons with the atoms held, and +0.06 from the atoms' shifts, to which the vibration at 542 cm⁻¹ (87% O, by kinetic energy) gives +0.11.", "A plate's most nearly longitudinal thickness vibration has a coupling k² of under 0.1%, however the plate is cut. A shear thickness vibration's k² is under 0.1% in any cut.", "In a film that its substrate holds in the plane, the transverse coefficient e₃₁,f, which is the charge on its faces for a stretch in the plane, is up to 0.06 C/m² in size, with the film's normal along (x, y, z) = (0.35, 0.92, 0.17). With that normal, e₃₁,f is +0.06 C/m² for a stretch along (x, y, z) = (0.72, −0.15, −0.68), against −0.05 for one across that. Of the +0.06, 0.00 comes from the electrons with the atoms held, and +0.06 from the atoms' shifts, to which the vibration at 542 cm⁻¹ (87% O, by kinetic energy) gives +0.12. The harvesting figure e₃₁,f²/ε is under 0.1 GPa.", "The largest shear coefficient of any cut is 0.5 pC/N in size, with the field along any direction normal to c, and the shear in the plane normal to the field. The crystal isn't polar, so an equal pressure on all sides gives no polarisation.", "No total e here reaches 0.1 C/m², and two programs' values can differ by 0.02 C/m², so e and the figures that follow from it are rough.", "For comparison, the crystal was relaxed again and calculated wholly in PBEsol, with a U of 7 eV on Cu. Its volume there is 0.3% larger. Its gap on the k-mesh is then 2.00 eV. That gives a largest longitudinal e of 0.00 C/m² and d of 0.0 pC/N. That relaxation, and any run in PBEsol with phonons or Berry phases, count in this record's times, but not in its values.", "The remaining notes are on the crystal's structure and ground state.", "Without a U, the gap in r²SCAN of a compound with moments on an open d shell can be several times too narrow."]}, "run_times": {"this_property": ["r²SCAN finite-difference Γ-point phonons with their ground state (56 atoms, 54 k-points, spin-polarised): 35 min on 16 vCPUs (Intel Xeon).", "r²SCAN single point with Berry-phase polarisation, 29 runs (56 atoms, spin-polarised): from 34 s (4×4×4 k-mesh) to 8.2 min (5×5×5 k-mesh) on 16 vCPUs, summing to 2.1 h.", "HSE06 single point (56 atoms, 3×3×3 k-mesh, spin-polarised): 5.5 min on 16 vCPUs (Intel Xeon).", "HSE06 DFPT permittivity and Born charges with their ground state (56 atoms, 3×3×3 k-mesh, further k-points of its own for the field's response, spin-polarised): 26 min on 32 vCPUs (Intel Xeon).", "PBEsol+U single point, 2 runs (56 atoms, 3×3×3 k-mesh, spin-polarised): 27 to 39 s each on 4 vCPUs (AMD EPYC).", "PBEsol+U single point (56 atoms, 5×5×5 k-mesh, spin-polarised): 33 s on 16 vCPUs (AMD EPYC).", "PBEsol+U search for the lowest filling of the orbitals (56 atoms, 4 k-points, spin-polarised, light settings): 2.5 min on 4 vCPUs (AMD EPYC).", "PBEsol+U relaxation (56 atoms, 3×3×3 k-mesh, spin-polarised, 6 steps): 26 s on 16 vCPUs (AMD EPYC).", "PBEsol+U single point with band energies, 2 runs (56 atoms, 5×5×5 k-mesh, spin-polarised): 87 s (bands at 43 k-points) and 94 s (bands at 52 k-points) on 16 vCPUs (AMD EPYC).", "PBEsol+U DFPT Γ-point phonons, permittivity and Born charges with their ground state (56 atoms, 36 k-points, further k-points of its own for the field's response, spin-polarised): 13 min on 16 vCPUs (Intel Xeon).", "PBEsol+U single point with Berry-phase polarisation (56 atoms, 3×3×3 k-mesh, spin-polarised): 90 s on 4 vCPUs (Intel Xeon).", "PBEsol+U single point with Berry-phase polarisation, 4 runs (56 atoms, 3×3×3 k-mesh, spin-polarised): 16 to 57 s each on 16 vCPUs, summing to 2.4 min.", "Together these used 63 vCPU-hours."]}}